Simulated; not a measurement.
{"formula": "K2NaPbF6", "space_group": "P2_1/c", "property": "magnetic ground state among collinear orders", "method": {"name": "r²SCAN", "program": "dft", "known_error": "On insulators without a U in our tests, it told rightly whether a magnet has a net moment or is an antiferromagnet in 124 of 135, missed measured ordered moments by 0.4 μB on average, and gave an order to 9 of 22 that really have none. Its competing phases and elements may have used any of our builds. Put on one zero, their energies agreed within 0.13 meV per atom in nine of ten, but about one magnetic run in fifty ended in another state."}, "notes": ["The moments are spins alone, and a site's is that within a sphere whose radius is about 0.4 of its atom's shortest bond.", "A label such as F1 counts that element's sites, in the structure's order.", "The values with spin–orbit coupling rest on a further run, with no atom moved and the spins started along c. All the others leave it out."], "caution": "Some of these results are doubtful; see the notes after them.", "values": {"magnetic_order": "antiferromagnetic", "kind_of_order_is_decided_in_this_method": true, "net_moment_μB_per_formula_unit": 0.0, "site_moments_μB": {"Pb": [0.17, -0.17], "F1": [0.1, -0.1], "F2": [0.1, -0.1], "F3": [0.1, -0.1]}, "with_spin_orbit": {"sizes_of_spin_moments_μB": {"Pb": 0.17}}, "without_it_on_the_same_k_points": {"sizes_of_spin_moments_μB": {"Pb": 0.17}}, "list_of_orders": [{"order": "spins opposed in all of the Pb–Pb pairs at 6.13 Å, half at 6.16 Å and all at 6.29 Å", "energy_meV_per_magnetic_atom": -1.6}, {"order": "the ground state's order (spins opposed in none of the Pb–Pb pairs at 6.13 Å, all at 6.16 Å and none at 6.29 Å)", "energy_meV_per_magnetic_atom": -1.6}, {"order": "spins opposed in none of the Pb–Pb pairs at 6.13 Å, half at 6.16 Å and all at 6.29 Å", "energy_meV_per_magnetic_atom": -1.3}, {"order": "spins opposed in all of the Pb–Pb pairs at 6.13 Å, all at 6.16 Å and none at 6.29 Å", "energy_meV_per_magnetic_atom": -1.2}, {"order": "parallel spins", "energy_meV_per_magnetic_atom": 0}]}, "structure": {"cell": {"a": 6.134, "b": 6.287, "c": 10.604, "beta": 124.77}, "sites": [["K", "4e", 0.2347, 0.049, 0.7484], ["Na", "2a", 0, 0, 0], ["Pb", "2d", 0.5, 0, 0.5], ["F", "4e", 0.1625, 0.2042, 0.4545], ["F", "4e", 0.2486, 0.7112, 0.4509], ["F", "4e", 0.3411, 0.0313, 0.2515]], "relaxed_in": "r²SCAN", "starting_structure": "a calculated one from the Alexandria database"}, "ground_state": {"method": "r²SCAN", "program": "dft", "energy_above_hull_meV_per_atom": 56}, "notes_on_the_results": {"notes": ["By their coarse meshes of k-points, the list's energies can be several meV off.", "Spins are parallel out to 3.12 Å, and opposed in all of the F1–F3 pairs at 3.15 Å and in half of the F2–F3 pairs at 3.19 Å. With its spins parallel, the net moment is 1.00 μB per formula unit, which counts the spin outside the spheres too.", "This is the lowest state found from nine collinear starts. The list's distances and energies, per Pb or F atom, are from rougher runs with fewer k-points, on the structure relaxed from parallel spins. With the full k-points, and relaxed only where that promised a gain, this state lies 1.6 meV per Pb or F atom below parallel spins. Relaxing this order promised next to no gain, so its structure is the one to which the parallel start relaxed. The list leaves out further states, from −1.2 up.", "In r²SCAN, a gap as narrow as this crystal's is often half the real one, or less.", "By the formula's charges, its Pb has a partly filled s shell, so in the real crystal those ions may split into two valences, and have no moments. In our tests the lowest forms of BaBiO₃, SrBiO₃ and BiO₂ had two Bi sites and no moments."]}}